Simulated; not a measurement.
{"formula": "KBaGdWO6", "space_group": "F-43m", "property": "magnetic ground state among collinear orders", "method": {"name": "r²SCAN", "program": "dft", "known_error": "On compounds whose moments are Gd's in our tests, it told rightly whether a magnet has a net moment or is an antiferromagnet in 74 of 88, and gave a net moment to 14 of the 68 antiferromagnets. Its competing phases and elements may have used any of our builds. Put on one zero, their energies agreed within 0.13 meV per atom in nine of ten, but about one magnetic run in fifty ended in another state."}, "notes": ["The moments are spins alone, and a site's is that within a sphere whose radius is about 0.4 of its atom's shortest bond.", "The values with spin–orbit coupling rest on a further run, with no atom moved and the spins started along c. All the others leave it out.", "The gap in r²SCAN is typically 20 to 30% too narrow, by our tests."], "caution": "Some of these results are doubtful; see the notes after them.", "values": {"magnetic_order": "ferromagnetic", "kind_of_order_is_decided_in_this_method": false, "net_moment_μB_per_formula_unit": 7.0, "magnetisation_T": 0.55, "site_moments_μB": {"Gd": 6.84}, "with_spin_orbit": {"sizes_of_spin_moments_μB": {"Gd": 6.81}, "net_spin_moment_μB_per_formula_unit": 6.97}, "without_it_on_the_same_k_points": {"sizes_of_spin_moments_μB": {"Gd": 6.84}, "net_spin_moment_μB_per_formula_unit": 7.0}, "list_of_orders": [{"order": "parallel spins", "energy_meV_per_magnetic_atom": 0}, {"order": "spins opposed in half of the Gd–Gd pairs at 5.94 Å", "energy_meV_per_magnetic_atom": 0.1}, {"order": "spins opposed in 2/3 of the Gd–Gd pairs at 5.94 Å", "energy_meV_per_magnetic_atom": 0.2}]}, "structure": {"cell": {"a": 8.402}, "sites": [["K", "4a", 0, 0, 0], ["Ba", "4b", 0.5, 0.5, 0.5], ["Gd", "4c", 0.25, 0.25, 0.25], ["W", "4d", 0.75, 0.75, 0.75], ["O", "24g", 0.5209, 0.25, 0.25]], "relaxed_in": "r²SCAN", "starting_structure": "a calculated one from the Materials Project"}, "ground_state": {"method": "r²SCAN", "program": "dft", "energy_above_hull_meV_per_atom": 1}, "notes_on_the_results": {"notes": ["By their coarse meshes of k-points, the list's energies can be several meV off.", "The lowest orders that were compared lie within 1 meV per magnetic atom of each other, so in this method the crystal would order only below about 10 K, if at all, unless other pairs of spins couple more strongly.", "The magnetic order is undecided, since the lowest states are too close to rank with confidence. One of them has opposed spins and no net moment, and the values are for another.", "This is the lowest state found from three collinear starts. The list's distances and energies, per Gd, are from rougher runs with fewer k-points, on the structure relaxed from parallel spins. With the full k-points, and relaxed only where that promised a gain, the best other state lies 0.1 meV per Gd higher. The gap depends on the order: in r²SCAN and on the same k-points, another state, with opposed spins and no net moment, has a gap that is 0.08 eV wider."]}}